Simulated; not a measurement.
{"formula": "Ni3Ge", "space_group": "P6_3/mmc", "property": "orbital make-up of the electronic states", "method": {"name": "r²SCAN, with Löwdin's projections of the states", "program": "our DFT code", "known_error": "In our tests on 61 crystals, our DFT code and VASP agreed within 0.05 eV on a centre and 1 point on a share nine times in ten, but another choice of orbitals often changes a share by 10 to 60% of itself, and typically moves a centre by 0.1 eV, or by 0.3 for an early metal's d and 0.7 for a metal's p."}, "notes": ["Our DFT code projects the states on free atoms' orbitals, made orthogonal by Löwdin's method, and our own script averages over energy, so counts and shares are approximate.", "A shell's centre is the mean energy of the middle 80% of its filled states, over all its element's atoms, and its marks are the means around their 10% and 90% points. Its count includes its share of the bonds, so a formally empty shell has one too.", "Energies are from the Fermi level, and states are counted down to −12 eV, or −17 for Ge 4s and Ge 4p. A shell may have gaps between its marks, so its centre is a mean and needn't be a level. Weight in a distant band can pull a mark far out, and the centre too.", "Densities of states are of both spins, and are converged to about 5%, except beside narrow peaks and in dips. Those at the Fermi level are averaged over about 0.1 eV, so beside a steep edge they take in its tail.", "The rest of the states lies in shells that aren't named, such as most elements' outer s, or in no orbital, as between the atoms. Most metals' empty p shells aren't projected on, so their neighbours' counts and shares take in part of that weight."], "values": {"filled_shells": {"Ni 3d": {"electrons_per_atom": 8.9, "centre_eV": -1.99, "lower_mark_eV": -4.0, "upper_mark_eV": -0.6}, "Ge 4s": {"electrons_per_atom": 1.5, "centre_eV": -10.04, "lower_mark_eV": -11.9, "upper_mark_eV": -4.6}, "Ge 4p": {"electrons_per_atom": 3.1, "centre_eV": -4.92, "lower_mark_eV": -7.4, "upper_mark_eV": -2.2}}, "states_at_the_fermi_level_per_eV_per_atom": 0.52, "mean_states_per_eV_per_atom_in_ranges_from_the_fermi_level": {"−1.5 to 0 eV": 1.94, "−0.3 to 0 eV": 1.1, "0 to 0.3 eV": 0.44, "0 to 1.5 eV": 0.45}, "shares_at_the_fermi_level_percent": {"Ni 3d": 81, "Ge 4p": 10, "Ge 4s": 2, "the rest": 6}, "states_at_the_fermi_level_per_eV_per_atom_of_its_element": {"Ni 3d": 0.57, "Ge 4s": 0.043, "Ge 4p": 0.21}}, "structure": {"cell": {"a": 5.022, "c": 4.04}, "sites": [["Ni", "6h", 0.8339, 0.6678, 0.25], ["Ge", "2c", "1/3", "2/3", 0.25]], "relaxed_in": "r²SCAN", "starting_structure": "a calculated one from the Open Quantum Materials Database"}, "ground_state": {"method": "r²SCAN", "program": "our DFT code", "energy_above_hull_meV_per_atom": 34, "magnetic_order": "none"}, "notes_on_the_results": {"notes": ["Within 1.5 eV of the Fermi level the density of states, per eV and atom and averaged over about 0.1 eV, is highest (3.73) at −0.95 eV. It stays above half of that from −1.48 to −0.83 eV. Within 1.5 eV of the Fermi level it is lowest (0.33) at the upper end of that range.", "The remaining notes are on the crystal's structure and ground state.", "The crystal lies 34 meV per atom above another structure of this formula, one from the Materials Project in space group Pm-3m."]}, "run_times": {"this_property": ["Our DFT code, r²SCAN single point with density of states (8 atoms, 576 k-points, 3,600-point k-mesh for the density of states): 40 s on 4 vCPUs (AMD EPYC)."]}}